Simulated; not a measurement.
{"formula": "Y4Sb3S", "space_group": "Cmmm", "property": "Mössbauer parameters", "of": {"nucleus": "121Sb"}, "method": {"name": "r²SCAN+rVV10", "program": "dft", "known_error": "In our tests its isomer shifts missed 16 measured ones by 0.5 mm/s on average, and its quadrupole couplings missed 83 measured ones of various elements, three of them Sb's, by 10% in the median."}, "notes": ["The parameters are for atoms at rest. Velocities are for the γ ray of 37.13 keV. The coupling is eQVzz, for the ground level's tabulated quadrupole moment Q of −543 mb (Stone, IAEA, INDC(NDS)-0833, 2021). A site's number counts its element's sites in the structure's order.", "The isomer shift is against InSb, from the density at the nucleus by a straight line that is fitted to the measured shifts of 16 sites. In our tests that line put InSb itself at +0.47 mm/s, and not at zero. How well it ranks similar crystals hasn't been tested.", "Spin–orbit coupling is left out, which can move the gradients at and beside Sb. In our tests it moved some heavy elements' by next to nothing, and Bi's in Bi₂Se₃ by over half."], "values": {"sites": {"Sb1": {"isomer_shift_mm_per_s": 1.59, "quadrupole_coupling_mm_per_s": -0.54, "Vzz_1e21_V_per_m2": 1.24, "asymmetry": 0.55, "Vzz_axis": "along a"}, "Sb2": {"isomer_shift_mm_per_s": 1.59, "quadrupole_coupling_mm_per_s": -1.14, "Vzz_1e21_V_per_m2": 2.59, "asymmetry": 0.52, "Vzz_axis": "at 39° to its shortest bond (to Y)"}}, "mean_isomer_shift_mm_per_s": 1.59}, "structure": {"cell": {"a": 8.532, "b": 12.066, "c": 4.265}, "sites": [["Y", "4g", 0.2403, 0, 0], ["Y", "4j", 0, 0.2441, 0.5], ["Sb", "2c", 0.5, 0, 0.5], ["Sb", "4e", 0.25, 0.25, 0], ["S", "2d", 0, 0, 0.5]], "relaxed_in": "r²SCAN+rVV10", "starting_structure": "a calculated one from the Alexandria database"}, "ground_state": {"method": "r²SCAN+rVV10", "program": "dft", "energy_above_hull_meV_per_atom": 38, "magnetic_order": "none"}, "notes_on_the_results": {"notes": ["By Löwdin's projections, Sb1's valence shell holds 1.52 s and 4.00 p electrons, of which the p orbital along the axis of Vzz holds 1.34 electrons, and the two across it 1.33 each on average; Sb2's valence shell holds 1.49 s and 4.00 p electrons, of which the p orbital along the axis of Vzz holds 1.33 electrons, and the two across it 1.33 each on average. These counts move charge from anions to cations, so they compare only between sites with like neighbours, and to about 0.03 electron. In our tests an imbalance of under 0.2 electron followed the gradient poorly. In a few test crystals an s electron was worth about −19 mm/s of shift, and a p electron +1."]}, "run_times": {"this_property": ["r²SCAN+rVV10 single point with electric field gradients, 2 runs (8 atoms): 14 s (864 k-points) and 20 s (1,920 k-points) on 16 vCPUs (AMD EPYC).", "r²SCAN+rVV10 single point (8 atoms, 384 k-points): 18 s on 4 vCPUs (AMD EPYC).", "Together these used 10 vCPU-minutes."]}}